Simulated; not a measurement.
{"property": "capture of carriers at a defect's level", "host": "bixbyite Y₂O₃", "formula": "Y2O3", "space_group": "Ia-3", "defect": "Fe on a site of Y", "symbol": "Fe_Y", "level": "(-1/-2)", "lies_on": "site 2 of Y's 2 kinds (6 O at a mean 2.28 Å in the crystal)", "method": "Every value is calculated by DFT, and not measured, in our plane-wave PAW DFT code. Each is under its method's name: the screened hybrid HSE06; DD-r²SCAN, which is r²SCAN with a share of 1/ε∞ = 0.267 of unscreened exact exchange; the middle-range hybrid HISS; or plain r²SCAN, whose gap is too narrow. The cell has 160 sites, on r²SCAN's lattice, with one mean-value k-point and smooth cutoffs centred on 510 eV (HSE06 and HISS) and 540 eV (DD-r²SCAN and r²SCAN). Each charge's start came from a search of many sites, shapes and spins in r²SCAN and HSE06. HSE06 relaxed those starts. To find two states that a downhill path joins, one charge's structure is then given the other charge and relaxed. Each method relaxed both states at those spins, and followed each along the line through the minima, with closed shells kept unpolarised. Lower electronic states were searched for at both minima's structures, and not at the other points. The points take a looser SCF tolerance than the default, which moved a test's energy by under 0.2 meV. Where the carrier leaves its orbital on the defect, the difference of the two curves is extended as a straight line. Levels have Kumagai and Oba's correction (Phys. Rev. B 89, 195205), and count from that method's own band edges. The ions beyond the cell are added, as a second vibration that a point charge displaces, to the relaxation energies, Huang–Rhys factors, light, barriers and cross-sections. Cross-sections follow Alkauskas, Yan and Van de Walle (Phys. Rev. B 90, 075202), on each method's anharmonic curves. All take HSE06's electron–phonon coupling with the bands within 26 meV of the edge, uncorrected for the cell's charge, and a point charge's Sommerfeld factor at HSE06's harmonic mean mass. That analysis is by our own code. There is no spin–orbit coupling, dispersion term, vibrational entropy or narrowing of the gap by vibrations.", "lab_check": {"result": "This kind missed most of the marks that were set before it was compared with measurements. Only its levels passed. The figures are HSE06's, mostly for Si, Ge and GaN, and no gate oxide or silicon nitride was checked.", "levels": "Passed in HSE06 and DD-r²SCAN, and missed in the other two. 55 of 57 were found, and missed by 0.13 eV on average (10% of the gap), and by up to 0.67. DD-r²SCAN's missed by 0.13, HISS's by 0.18 and r²SCAN's by 0.28. Differences within a host missed by 0.14 eV, which is 90% of their mean size, though those over 0.2 eV had the right sign in 93% of pairs. The only three in oxides (Ga₂O₃ and ZnO) were all about 0.4 eV too shallow (34 to 71% of their depth). HSE06's gaps of GaN and AlN are 8% too narrow, and the other hybrids' 5 to 16% too wide. Oxides' gaps may be further off.", "relaxation_energies": "Missed. 20 were too large by 0.17 eV on average (53% of the measured mean), as an offset and not a factor, and the other hybrids' were larger still. In GaN about 0.07 eV of that comes from how the measured ones are defined. Changes within a host were good to 28%, and those over 0.1 eV had the right sign in 96% of pairs. Ten phonon energies were 37% too low, largely as they leave out the ions beyond the cell.", "light": "Missed. All 16 energies were too low, by 0.45 eV on average (17%; DD-r²SCAN's missed by 12% and HISS's by 11%) and by up to 1.3 in ZnO, though changes over 0.2 eV within a host all had the right sign. Ten widths in GaN were within 11% on average, but their order was unreliable.", "cross_sections": "Missed badly. 30 of 44 got a value. The 16 that release under three times their relaxation energy were off by a median factor of 10, and by up to 10⁵. The other 14 were off by a median factor of about 6,000, and by up to 10¹⁰ or more, nearly all too low, as were all 7 at attractive centres.", "barriers": "Missed. The cross-sections' own had a value for only 11, which missed by 0.02 eV on average, or as much as their size. Of the 16 classical barriers on the curves, 8 were under 0.1 eV, and the rest were 0.12 to 2.3 eV. So a high barrier or a small cross-section here doesn't show that the real capture is slow."}, "known_error": "A random sample, of 69 levels of 25 defects, was repeated in HSE06 in a cell about twice as large, at one k-point. In gaps over 2 eV the levels moved by 0.3% of the gap on average, the relaxation energies by 1.5% of their mean and the barriers by 5% of theirs. In narrower gaps those were 1.3%, 7% and 27%, the last mostly in a few cases. Cross-sections typically moved under twofold, but at worst by over 10⁵ (in Ge). By the later, fuller set of those repeats, about one in nine distances between the minima, and one in seven Huang–Rhys factors, moved by 10% or more. Searching 26 crossings in all coordinates changed their barriers by about 20% of their mean, and lowered 5 by over 0.1 eV. In a small cell, VASP's HSE06 repeated 172 sums of the two relaxation energies to 0.3% of their mean in the wider gaps, and to 0.5% in the narrower. In one more it ended in another electronic state, and was 55% higher. A barrier that rests on an extended curve is rough. Searching 47 defects again, with three times the random moves, found a state that was over 0.1 eV lower at 5 of their 154 stable charges (3%), all in oxides.", "definitions": "Q is the mass-weighted distance along the straight line from the higher charge's minimum (x = 0) to the lower's (x = 1). A charge's relaxation energy is its energy at the other's structure above its own minimum. Its phonon energy is from the cell's curvature along Q about that minimum, and its Huang–Rhys factor counts the phonons in its relaxation. A barrier on the curves is the least classical energy at which the two states meet, with the carrier at its band's edge. Tunnelling or a crossing off the line can make a real activation energy far lower, and a repulsive centre's field adds to it. Marcus's is (released − λ)²/4λ, for the mean relaxation energy λ, where the two are within twofold. A capture is inverted if it releases more than the final charge's relaxation energy. Light's energies are vertical ones, between the level and that band's edge. They're given where they lie in the gap and both charges keep the carrier on the defect, and don't show that it glows. A width is at half height, for a Gaussian. It takes one vibration along the line for all those in the cell, and so is narrower than they would give wherever soft and stiff ones both take part. A cross-section is for direct capture by many phonons alone, into one final structure, and is the coefficient over √(3kT/m), with the density-of-states mass. It leaves out capture through excited or hydrogen-like states, other vibrations, Auger capture and light, so a real one can be far larger. The carrier is taken to be in its band, though many oxides trap holes by themselves. A host's atom between the sites, with an empty site beside it, has sometimes just swung aside by about 1 Å, with its bonds whole. A small v is a vacancy.", "notes_with_values_in_HSE06_unless_they_name_another_method": ["In this host HSE06 traps a hole with no defect, about 0.13 eV from its band's edge. So a defect binds one only by as much as its level is deeper than that.", "Some of these results are doubtful; see the notes after them."], "band_gap_eV": {"HSE06": 5.66, "DD-r²SCAN": 6.82, "HISS": 6.42, "r²SCAN": 4.67}, "level_above_valence_band_eV": {"HSE06": 5.17, "DD-r²SCAN": 6.05, "HISS": 5.95, "r²SCAN": 4.24}, "distance_between_the_minima_u½Å": {"HSE06": 3.57, "DD-r²SCAN": 3.74, "HISS": 4.09, "r²SCAN": 2.97}, "longest_move_of_an_atom_Å": {"HSE06": 0.38, "DD-r²SCAN": 0.4, "HISS": 0.46, "r²SCAN": 0.29}, "part_of_each_relaxation_energy_from_ions_beyond_the_cell_eV": 0.29, "states": [{"charge": -1, "net_spin_μB": 4, "structure_in_HSE06": "One Fe lies 0.55 Å from a 6-fold site of Y, with 4 O at 2.00 to 2.45 Å.", "relaxation_energy_eV": {"HSE06": 1.32, "DD-r²SCAN": 1.41, "HISS": 1.45, "r²SCAN": 1.21}, "phonon_energy_meV": {"HSE06": 25, "DD-r²SCAN": 25, "HISS": 23, "r²SCAN": 29}, "Huang_Rhys_factor": {"HSE06": 45.0, "DD-r²SCAN": 49.0, "HISS": 54.0, "r²SCAN": 36.0}}, {"charge": -2, "net_spin_μB": 3, "structure_in_HSE06": "One Fe lies 0.93 Å from a 6-fold site of Y, with 3 O at 1.96 to 2.14 Å.", "relaxation_is_a_rough_one_from_an_extended_curve_in": "HISS and r²SCAN", "relaxation_energy_eV": {"HSE06": 1.27, "DD-r²SCAN": 1.38, "HISS": 1.47, "r²SCAN": 1.15}, "phonon_energy_meV": {"HSE06": 28, "DD-r²SCAN": 29, "HISS": 27, "r²SCAN": 31}, "Huang_Rhys_factor": {"HSE06": 38.0, "DD-r²SCAN": 42.0, "HISS": 47.0, "r²SCAN": 32.0}}], "electron_capture": {"reaction": "Fe_Y(-1) + e⁻ → Fe_Y(-2)", "centre": "repulsive", "energy_released_eV": {"HSE06": 0.49, "DD-r²SCAN": 0.77, "HISS": 0.47, "r²SCAN": 0.43}, "barrier_on_the_curves_eV": {"DD-r²SCAN": 0.08}, "Marcus's_barrier_eV": {"HSE06": 0.12, "DD-r²SCAN": 0.07, "HISS": 0.17, "r²SCAN": 0.12}, "absorbed_light_that_frees_the_carrier_eV": {"HSE06": 1.81, "DD-r²SCAN": 2.18, "HISS": 1.92, "r²SCAN": 1.64}, "direct_multiphonon_cross_section_at_300_K_cm²": {"HSE06": 1.8e-19, "DD-r²SCAN": 1.7e-18, "HISS": 3.6e-20, "r²SCAN": 2.3e-19}, "its_range_among_the_hybrids_in_decades": 1.7, "in_HSE06": {"coupling_eV_per_u½Å": 0.0095, "coupling_taken_at": "Fe_Y(-2)", "Sommerfeld_factor_at_300_K": 0.015, "coefficient_at_300_K_cm³_per_s": 2.9e-12, "cross_section_cm²": {"150 K": 4e-21, "450 K": 9.5e-19}, "its_activation_energy_near_300_K_eV": 0.12}}, "hole_capture": {"reaction": "Fe_Y(-2) + h⁺ → Fe_Y(-1)", "centre": "attractive", "energy_released_eV": {"HSE06": 5.17, "DD-r²SCAN": 6.05, "HISS": 5.95, "r²SCAN": 4.24}, "barrier_rests_on_an_extended_curve_in": "HSE06, HISS and r²SCAN", "barrier_on_the_curves_eV": {"HSE06": "over 2.5", "DD-r²SCAN": "over 2.5", "HISS": "over 2.5"}, "Marcus's_barrier_eV": {"HSE06": "over 2.5", "DD-r²SCAN": "over 2.5", "HISS": "over 2.5", "r²SCAN": 1.99}, "emitted_light_eV": {"HSE06": 3.85, "DD-r²SCAN": 4.64, "HISS": 4.51, "r²SCAN": 3.03}, "its_width_at_0_K_eV": {"HSE06": 0.52, "DD-r²SCAN": 0.53, "HISS": 0.52, "r²SCAN": 0.52}, "doubts_on_the_cross_section": "In HSE06 the capture releases over three times its relaxation energy, where one vibration gives far too little, and other routes usually take over. An attractive centre often captures much faster through its hydrogen-like states.", "direct_multiphonon_cross_section_at_300_K_cm²": {"HSE06": "under 1e-24", "DD-r²SCAN": "under 1e-24", "HISS": "under 1e-24", "r²SCAN": "under 1e-24"}, "in_HSE06": {"coupling_eV_per_u½Å": 0.0099, "coupling_taken_at": "Fe_Y(-2)", "Sommerfeld_factor_at_300_K": 40.0}}, "agreement_between_methods": {"the_level_lies": {"in the gap's upper half": "HSE06, DD-r²SCAN, HISS and r²SCAN"}, "the_lower_barrier_on_the_curves_is": {"the electron's": "HSE06, DD-r²SCAN, HISS and r²SCAN"}, "the_electron's_capture_is": {"not inverted": "HSE06, DD-r²SCAN, HISS and r²SCAN"}, "the_hole's_capture_is": {"inverted": "HSE06, DD-r²SCAN, HISS and r²SCAN"}, "range_of_λ_among_the_hybrids_as_percent_of_its_mean": 12}, "atoms_in_HSE06": {"orbital_that_takes_the_carrier": "By Löwdin's projections at x = 0.5 and one k-point, which can make like atoms differ, it has 91% on Fe1 (mostly d), and 0% on the half of the atoms that is furthest from the defect.", "bonds_and_near_distances_that_change_most_Å_from_-1_to_-2": ["O4–Fe1 2.445 → 2.837", "O2–Fe1 2.025 → 2.145", "Y4–O2 2.310 → 2.219", "Y3–O6 2.277 → 2.350", "Y1–O2 2.341 → 2.277", "Y2–O7 2.276 → 2.340"], "columns": "atom | place at x = 0, in Å from the defect's middle | move to x = 1, in Å | moments at x = 0 and 1, in μB | Bader charges likewise", "nearest_atoms": ["Fe1 | 0.00 0.00 0.00 | 0.21 -0.26 -0.17 | 3.68 3.20 | 1.40 0.84", "O1 | 1.29 -0.68 1.37 | 0.00 0.04 0.05 | 0.07 0.04 | -1.46 -1.45", "O2 | 1.24 1.33 -0.90 | 0.05 0.11 -0.04 | 0.08 0.02 | -1.46 -1.46", "O3 | -1.11 -1.00 -1.38 | -0.04 0.02 -0.02 | 0.07 0.04 | -1.47 -1.46", "O4 | -1.56 -1.15 1.50 | -0.16 -0.14 0.14 | 0.04 0.02 | -1.48 -1.47", "O5 | -1.69 1.97 -1.12 | -0.07 0.09 -0.06 | 0.01 0.01 | -1.47 -1.47", "Y1 | -0.02 2.64 -2.38 | 0.01 0.01 0.01 | 0.01 0.00 | 2.23 2.23", "Y2 | 2.67 -2.29 0.58 | -0.06 0.03 -0.04 | 0.00 -0.09 | 2.23 2.19", "Y3 | 0.03 -2.63 -2.40 | 0.06 0.03 0.06 | 0.00 -0.09 | 2.23 2.19", "Y4 | 2.63 2.99 -0.10 | 0.00 0.00 -0.01 | 0.01 0.00 | 2.23 2.23", "O6 | -1.59 -3.44 -3.78 | 0.01 0.01 0.01 | 0.00 0.00 | -1.49 -1.50", "O7 | 4.05 -3.89 1.41 | -0.01 0.00 0.00 | 0.00 0.00 | -1.49 -1.50"]}, "curves_in_HSE06": {"columns": "x | Q in u½Å | the cell's energy in eV above its own minimum, of Fe_Y(-1) | of Fe_Y(-2). Brackets mark a point that the curve leaves out, as one charge's electrons are changing their state there or before it, and a dash one that wasn't obtained.", "points": ["-1.66 | -5.94 | 2.629 | –", "-1.25 | -4.46 | 1.426 | –", "-0.81 | -2.90 | 0.595 | –", "-0.38 | -1.36 | 0.133 | (1.134)", "0.00 | 0.00 | 0.000 | 0.976", "0.25 | 0.89 | 0.060 | 0.596", "0.50 | 1.79 | 0.244 | 0.280", "0.75 | 2.68 | 0.561 | 0.074", "1.00 | 3.57 | 1.024 | 0.000", "1.35 | 4.82 | 1.935 | 0.159", "1.67 | 5.97 | 3.071 | 0.617", "2.00 | 7.13 | 4.510 | 1.413", "2.33 | 8.32 | (6.291) | 2.610"]}, "host_crystal": {"primitive_cell_Å": ["5.3045 5.3045 5.3045", "5.3045 -5.3045 -5.3045", "-5.3045 5.3045 -5.3045"], "supercell_matrix": [[-1, 1, 0], [0, -1, 1], [1, 2, 1]], "nearest_image_Å": 15, "means_over_directions_in_r²SCAN": {"optical_permittivity": 3.75, "static_permittivity": 12.8, "mean_longitudinal_optical_phonon_meV": 74}, "masses_of_one_band_and_valley_in_HSE06": {"electron": {"density_of_states": 0.52, "harmonic_mean": 0.52}, "hole": {"density_of_states": 2.9, "harmonic_mean": 2.5}}}, "notes_on_the_results": {"notes_with_values_in_HSE06_unless_they_name_another_method": ["This Fe_Y(-1) lies 0.08 eV above the lowest that was found at that charge, which lies on site 1 of Y's 2 kinds (6 O at a mean 2.28 Å in the crystal). The level between the two charges' lowest states, which needs a change of site, is at 5.25 eV from the valence band's edge.", "At the other charge's structure Fe_Y(-2) has a lower electronic state than the one whose values are given: by 0.08 eV in DD-r²SCAN (net spin 5 μB).", "In HSE06, DD-r²SCAN, HISS and r²SCAN a second electron changes its orbital between the two states, so a real capture probably passes through an excited state."]}, "run_times": ["HSE06 relaxation and search for lower electronic states in our DFT code, 4 runs (160 atoms): 55 to 91 s each on one H100.", "HSE06 in our DFT code: both charges' relaxations, the points of both curves, and the searches for lower electronic states (160 atoms): 424 s on one H100.", "HSE06 relaxation of the perfect supercell, and band edges in the primitive cell, in our DFT code (160 atoms): 20 s on one H200.", "HSE06 electron–phonon couplings with the band edges in our DFT code (160 atoms): 237 s on one H100.", "DD-r²SCAN in our DFT code: both charges' relaxations, the points of both curves, and the searches for lower electronic states (160 atoms): 604 s on one H100.", "DD-r²SCAN relaxation of the perfect supercell, and band edges in the primitive cell, in our DFT code (160 atoms): 20 s on one H200.", "HISS in our DFT code: both charges' relaxations, the points of both curves, and the searches for lower electronic states (160 atoms): 569 s on one H100.", "HISS relaxation of the perfect supercell, and band edges in the primitive cell, in our DFT code (160 atoms): 37 s on one H200.", "r²SCAN in our DFT code: both charges' relaxations, the points of both curves, and the searches for lower electronic states (160 atoms): 2,457 s on 32 vCPUs (AMD EPYC 9755).", "r²SCAN relaxation of the perfect supercell, and band edges in the primitive cell, in our DFT code (160 atoms): 18 s on 32 vCPUs (AMD EPYC)."]}